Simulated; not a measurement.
{"formula": "BaBPO5", "space_group": "P3_221", "property": "point defect", "of": {"defect": "N on O's site", "site": ["O", "6c", 0.1391, 0.3216, 0.9633]}, "method": {"name": "HSE06 supercell at one k-point, with the atoms held where r²SCAN left them after a search in PBEsol, and corrected for its size", "program": "VASP 6.6.1, with our DFT code for the band gap and the permittivities, and pydefect 0.10.1 for the correction"}, "notes": ["Only the nearest neighbours are listed, so longer bonds may be left out.", "The remaining notes are on the crystal's structure and ground state.", "The gap in r²SCAN is typically 20 to 30% too narrow, by our tests."], "caution": "Some of these results are doubtful; see the notes after them.", "values": {"host_band_gap_eV": 7.53, "stable_charges": [0, -1], "transition_levels": [{"charges": "0/-1", "above_valence_band_eV": 2.27, "below_conduction_band_eV": 5.26}]}, "structure": {"cell": {"a": 7.136, "c": 6.996}, "sites": [["Ba", "3a", 0.3939, 0, "2/3"], ["B", "3a", 0.9069, 0, "2/3"], ["P", "3b", 0.3891, 0, "1/6"], ["O", "3b", 0.9596, 0, "1/6"], ["O", "6c", 0.1391, 0.3216, 0.9633], ["O", "6c", 0.1433, 0.5702, 0.7006]], "relaxed_in": "r²SCAN", "starting_structure": "a measured one from the Crystallography Open Database"}, "ground_state": {"method": "r²SCAN", "program": "our DFT code", "energy_above_hull_meV_per_atom": 0, "magnetic_order": "none"}, "notes_on_the_results": {"notes": ["Charges from +1 to −1 were calculated, in a supercell of 72 atoms whose images lie 10.0 Å apart. There, at one mean-value k-point, away from Γ, VASP relaxed ten defect structures with PBEsol, and then, with r²SCAN, the best at each charge that the defect held. A relaxation stops, often at its first step in the second functional, once it is predicted to gain under 4 meV more in the first or 8 meV in the second, and that gain is counted. One that runs out of steps may have up to 50 meV left. The size correction (after Kumagai and Oba) uses a static permittivity of 7.8. Of three sites it is on the one that is lowest at a charge of −1, by 0.82 and 1.17 eV in PBEsol. Its other charges were started only there, and on another site its levels may differ.", "VASP then ran HSE06 on three of the defect's structures and on the perfect cell, with the atoms held. Those are the states that were stable in r²SCAN or might become so, and the hybrid hasn't tested any other charge. The valence-band top is the perfect cell's highest level, moved by r²SCAN's step from its k-point to the true top, and the gap of 7.5 eV is HSE06's by our DFT code.", "As the Fermi level rises through the gap, the defect's charge goes from 0 to −1. (0/−1) lies 2.27 eV above the valence-band top and 5.26 eV below the conduction-band bottom. No positive state was found to be stable in the gap (though the crossing (+1/0) lies only 0.49 eV inside the valence band).", "Counting from the valence-band top, the study from r²SCAN's energies, in the same gap, has (+1/0) at 0.24 eV; (0/−1) at 2.36 eV.", "At a charge of −1, it has 1 B at 1.48 Å and 1 P at 1.58 Å, where O had 1 B at 1.52 Å and 1 P at 1.59 Å. At a charge of 0, with one unpaired electron and 69% of the atoms' spin on one N, it has 1 B at 1.54 Å and 1 P at 1.64 Å, where O had 1 B at 1.52 Å and 1 P at 1.59 Å.", "At a charge of +1, HSE06 leaves a force of 1.5 eV/Å, net of any in the perfect cell, on an atom of a localised state that misses being stable by 0.49 eV, so that state might gain up to some tenths of an eV by relaxing.", "HSE06 often makes so wide a gap too narrow, by a few tenths of an eV or, in the widest, by over 2 eV, so levels may lie further from one edge or both than is given, and one just inside the true gap may be missed."], "on_the_method": {"known_error": "Only two deep acceptors' levels were checked, which were 0.06 and 0.13 eV deeper than measured."}}, "run_times": {"this_property": ["Our DFT code, r²SCAN single point (24 atoms, 48 k-points): 18 s on 4 vCPUs (Intel Xeon Platinum 8375C).", "Our DFT code, HSE06 single point (24 atoms, 18 k-points): 37 s on 16 vCPUs (AMD EPYC).", "Our DFT code, r²SCAN single point with band energies (24 atoms, 80 k-points, bands at 4 k-points): 21 s on 4 vCPUs (Intel Xeon 6975P-C).", "Our DFT code, r²SCAN DFPT Γ-point phonons, permittivity and Born charges with their ground state (24 atoms, 48 k-points, further k-points of its own for the field's response): 55 s on 16 vCPUs (AMD EPYC).", "pydefect, finite-size charge corrections, 12 runs: 2 to 3 s each on 4 vCPUs (AMD EPYC), summing to 33 s.", "Its runs, timed or not, include those on the perfect crystal, and the semilocal search for the defect's structures."]}}